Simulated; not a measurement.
{"formula": "BaGeTe2", "space_group": "C2/c", "property": "infrared spectrum", "method": {"name": "r²SCAN+rVV10, from the harmonic vibrations at Γ and the Born charges, with the response to a field in r²SCAN", "program": "dft", "known_error": "In our tests of r²SCAN on 200 measured infrared and Raman lines of 41 crystals, half of the frequencies were within 1.6% and nine in ten within 7%, soft ones worst, but no intensity was compared with a measurement."}, "notes": ["By symmetry, the optical modes are 5Ag + 7Bg, seen in Raman spectra alone; and 4Au + 5Bu, seen in infrared spectra alone.", "Only a few kinds of bond are examined in naming a mode's motion, so it may also stretch others.", "The lines are at their harmonic, transverse frequencies. Stability away from Γ wasn't calculated. Intensities are areas, averaged over directions and for a mole of the formula as it's written. A relative one has the largest as 100, and is null where symmetry forbids the line. Brackets give the direction of the field that is absorbed. Only the main shares of the kinetic energy are given.", "The values leave out spin–orbit coupling.", "The remaining notes are on the crystal's structure and ground state.", "The gap in r²SCAN+rVV10 is typically 20 to 30% too narrow, by our tests."], "caution": "Some of these results are doubtful; see the notes after them.", "values": {"infrared_active_lines": 9, "strongest_line_cm-1": 75, "its_intensity_km_per_mol": 316, "total_intensity_km_per_mol": 792, "highest_polar_longitudinal_frequency_cm-1": 177, "lines": [{"frequency_cm-1": 18, "symmetry": "Bu (⊥ b)", "relative_intensity": 7, "raman_active": false, "kinetic_energy": "Te 55%, Ba 28%, Ge 17%"}, {"frequency_cm-1": 27, "symmetry": "Bg", "relative_intensity": null, "raman_active": true, "kinetic_energy": "Ba 53%, Te 45%"}, {"frequency_cm-1": 37, "symmetry": "Ag", "relative_intensity": null, "raman_active": true, "kinetic_energy": "Te 58%, Ba 30%"}, {"frequency_cm-1": 40, "symmetry": "Bg", "relative_intensity": null, "raman_active": true, "kinetic_energy": "Te 68%, Ge 31%"}, {"frequency_cm-1": 57, "symmetry": "Au (∥ b)", "relative_intensity": 6, "raman_active": false, "kinetic_energy": "Te 55%, Ba 29%, Ge 15%"}, {"frequency_cm-1": 61, "symmetry": "Bg", "relative_intensity": null, "raman_active": true, "kinetic_energy": "Te 59%, Ba 25%, Ge 16%", "motion": "stretches Ge–Te"}, {"frequency_cm-1": 61, "symmetry": "Ag", "relative_intensity": null, "raman_active": true, "kinetic_energy": "Te 57%, Ba 26%, Ge 18%"}, {"frequency_cm-1": 70, "symmetry": "Bg", "relative_intensity": null, "raman_active": true, "kinetic_energy": "Ge 62%, Ba 31%", "motion": "stretches Ge–Te"}, {"frequency_cm-1": 75, "symmetry": "Bu (⊥ b)", "relative_intensity": 100, "raman_active": false, "kinetic_energy": "Ge 77%, Te 17%", "motion": "stretches Ge–Te"}, {"frequency_cm-1": 85, "symmetry": "Bu (⊥ b)", "relative_intensity": 52, "raman_active": false, "kinetic_energy": "Ba 65%, Te 34%"}, {"frequency_cm-1": 88, "symmetry": "Au (∥ b)", "relative_intensity": 0, "raman_active": false, "kinetic_energy": "Te 97%"}, {"frequency_cm-1": 95, "symmetry": "Ag", "relative_intensity": null, "raman_active": true, "kinetic_energy": "Te 96%"}, {"frequency_cm-1": 103, "symmetry": "Bg", "relative_intensity": null, "raman_active": true, "kinetic_energy": "Ba 46%, Te 44%"}, {"frequency_cm-1": 118, "symmetry": "Bu (⊥ b)", "relative_intensity": 15, "raman_active": false, "kinetic_energy": "Te 57%, Ba 42%"}, {"frequency_cm-1": 120, "symmetry": "Bg", "relative_intensity": null, "raman_active": true, "kinetic_energy": "Te 54%, Ba 44%"}, {"frequency_cm-1": 126, "symmetry": "Au (∥ b)", "relative_intensity": 16, "raman_active": false, "kinetic_energy": "Te 61%, Ba 38%"}, {"frequency_cm-1": 127, "symmetry": "Ag", "relative_intensity": null, "raman_active": true, "kinetic_energy": "Te 56%, Ba 43%"}, {"frequency_cm-1": 156, "symmetry": "Ag", "relative_intensity": null, "raman_active": true, "kinetic_energy": "Ge 66%, Te 33%", "motion": "stretches Ge–Te"}, {"frequency_cm-1": 156, "symmetry": "Bu (⊥ b)", "relative_intensity": 41, "raman_active": false, "kinetic_energy": "Ge 73%, Te 26%", "motion": "stretches Ge–Te"}, {"frequency_cm-1": 157, "symmetry": "Bg", "relative_intensity": null, "raman_active": true, "kinetic_energy": "Ge 77%, Te 23%", "motion": "stretches Ge–Te"}, {"frequency_cm-1": 164, "symmetry": "Au (∥ b)", "relative_intensity": 13, "raman_active": false, "kinetic_energy": "Ge 67%, Te 32%", "motion": "stretches Ge–Te"}]}, "structure": {"cell": {"a": 9.055, "b": 10.294, "c": 7.645, "beta": 121.36}, "sites": [["Ba", "4e", 0, 0.1373, 0.25], ["Ge", "4e", 0, 0.5649, 0.25], ["Te", "8f", 0.223, 0.396, 0.2202]], "relaxed_in": "r²SCAN+rVV10", "starting_structure": "a calculated one from the Alexandria database"}, "ground_state": {"method": "r²SCAN+rVV10", "program": "dft", "energy_above_hull_meV_per_atom": 141, "magnetic_order": "none"}, "notes_on_the_results": {"notes": ["The Born charges, as means over directions and each element's atoms, are 2.63 for Ba, 2.41 for Ge and −2.52 for Te. A line's dipole needn't follow from the mean Born charges, since their principal values run from 0.81 to 4.38 for Ge and from −3.48 to −1.61 for Te.", "The lowest vibration at Γ, at 18 cm⁻¹, is too near zero to tell whether the crystal would distort."]}, "run_times": {"this_property": ["r²SCAN+rVV10 finite-difference Γ-point phonons with their ground state (8 atoms, 48 k-points): 50 s on 16 vCPUs (Intel Xeon).", "r²SCAN DFPT permittivity and Born charges with their ground state (8 atoms, 48 k-points, 160-point k-mesh for the density and further k-points of its own for the field's response): 67 s on 16 vCPUs (Intel Xeon).", "Together these used 31 vCPU-minutes."]}}